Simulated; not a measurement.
{"material": "amorphous SiO₂/largely crystalline HfO₂ with an oxide layer of 75% Rb and 25% Ga", "family": "dipole layers between amorphous silica and largely crystalline hafnia", "design": {"dopant": "Ga", "codopant": "Rb", "share": 75}, "added_cations_1e14_per_cm2": {"Ga": 1.81, "Rb": 5.44}, "method": "Learned potentials made this structure. NEP89 quenched the two films, and PET-MAD relaxed them, and then, with every mass set to 25 u, melted the middle of the stack at 5000 K, held it at 3200 K for 4.5 ps, cooled it to 1400 K in 9 ps and then to 100 K, and relaxed it. r²SCAN at 500 eV (PAW, Γ point, dipole correction) then relaxed it for up to 12 steps, towards 0.12 eV/Å. Atoms tagged 0 stayed where the potentials put them, and those tagged 2 moved as one body. The undoped stacks' and crystalline oxides' values were calculated beforehand in the DFT code, with the same PAW files. A threshold shift is the vacuum step of a blank, which is the same stack with a layer of HfO₂, less this stack's.", "check_against_measurements": "This method missed its check: for six elements, differences between mean shifts were 0.32 V off, where 0.25 was allowed and predicting no change gives 0.44. That supports a large change's direction, and not its size. The other quantities are unchecked. No measured shift was compared for Ga. No measured shift was compared for Rb.", "limits": "There is no silicon channel, gate metal or fixed charge, and the layer was put at the interface by hand. The potentials have no explicit long-range electrostatics. PET-MAD's energies favour large dipoles more than r²SCAN's do, so it probably exaggerates differences between layers. The slab's free faces can set its gap. The melt's height is fixed by an assumed volume for each oxide, which the added thickness mostly repeats.", "note": "This is one small glass. Its step scatters from glass to glass by 0.6 to 1.2 V, depending on the layer, so only the mean of many is a prediction. A state's shares are as the DFT code divides it among the atoms, and another division would give other shares.", "zero_of_the_shifts": "The blank only adds HfO₂ to HfO₂, which should shift nothing, yet its vacuum step lies 0.26 ± 0.05 V from that of the stack with no layer, for an unknown cause. So the zero of these shifts is unsure by about that much, and those from the blank were mostly more negative than the measured ones.", "threshold_shift_of_all_cells_V": {"mean": -1.394, "standard_error": 0.114, "cells": 125, "mean_from_the_stack_with_no_layer": -1.127}, "r2SCAN": {"vacuum_step_hafnia_less_silica_eV": 2.724, "slab_gap_eV": 1.717, "highest_filled_state_shares": {"O": 0.95, "Si": 0.0, "Hf": 0.05, "Rb": 0.0, "Ga": 0.0}, "lowest_empty_state_shares": {"O": 0.71, "Si": 0.25, "Hf": 0.0, "Rb": 0.03, "Ga": 0.0}, "threshold_shift_V": -4.384, "largest_force_left_eV_per_angstrom": 0.46, "dopants": {"Ga": {"effective_coordination_number": 3.94, "oxygen_bond_angstrom": 1.847, "share_of_its_oxygens_on_Si": 0.0, "share_of_its_oxygens_on_Hf": 0.86}, "Rb": {"effective_coordination_number": 4.73, "oxygen_bond_angstrom": 2.87, "share_of_its_oxygens_on_Si": 0.42, "share_of_its_oxygens_on_Hf": 0.54}}, "Si_O_Si_bridges": 47, "oxygens_on_one_Si": 2, "O_O_bonds": 0}, "structure_from_the_learned_potentials": {"cell_angstrom": [10.5, 10.5, 29.0], "elements": "O O O O O O Si O O O O Si O Si O O O O O O Si Si O O O Si O O Si Si O O Si O O O Si Si O O O Si O Si O Si O O O O O Si Si Si O O Si Si O Si O Si O Si O O O Si O O O Si O Hf Hf O O Hf O Hf Hf O O Hf O O Hf O O O O O Hf Hf Hf O O O O O O Hf O Hf O O O Hf O Hf O Hf Hf Hf O O Hf O O O O O O Hf O O O O O O O O Hf O O O Hf Hf O O Hf Hf O O Rb Rb Ga O Rb Rb O O O Rb O Rb O Ga", "tags": "01110010100100101010101110010100001011001011010001100111001001001101110112221122112222222111111122212222122211122111112121111222112112212122211111111111111111", "positions_angstrom": [[5.513, 0.102, 5.442], [9.674, 0.747, 9.809], [10.451, 6.407, 12.017], [6.268, 7.075, 10.18], [1.048, 9.253, 6.206], [4.401, 6.578, 8.33], [4.321, 3.524, 9.577], [0.268, 1.223, 5.401], [8.185, 0.175, 11.919], [9.171, 1.807, 7.387], [7.974, 6.078, 5.273], [4.482, 1.968, 12.138], [6.774, 4.021, 6.251], [9.333, 6.546, 8.014], [6.181, 8.873, 12.134], [2.059, 8.61, 8.519], [9.738, 8.823, 10.915], [5.366, 3.629, 8.333], [9.305, 6.559, 9.632], [2.837, 3.448, 8.892], [5.117, 7.687, 9.238], [8.251, 4.642, 6.051], [4.665, 4.735, 10.598], [7.008, 4.116, 11.911], [4.643, 3.429, 12.846], [6.03, 10.327, 8.456], [4.247, 4.987, 6.288], [6.431, 0.091, 10.002], [10.263, 1.562, 8.539], [2.506, 8.741, 10.044], [8.074, 7.434, 7.46], [4.642, 2.486, 6.034], [9.298, 1.867, 5.767], [9.106, 3.44, 5.329], [0.355, 0.442, 12.172], [2.879, 0.58, 5.941], [6.608, 10.37, 11.612], [1.563, 6.172, 11.672], [4.71, 0.629, 7.915], [7.489, 8.835, 5.346], [3.104, 1.147, 12.592], [4.408, 0.924, 6.325], [1.804, 7.614, 10.908], [1.826, 0.928, 11.585], [7.22, 0.104, 7.402], [5.528, 4.613, 12.021], [5.75, 8.758, 8.219], [9.016, 5.047, 7.44], [2.831, 7.26, 6.385], [1.591, 2.406, 11.004], [2.206, 10.253, 10.55], [1.318, 0.357, 6.321], [1.547, 7.996, 7.112], [1.514, 3.542, 9.848], [2.506, 5.931, 12.868], [1.42, 4.994, 10.493], [7.268, 7.373, 6.026], [4.265, 6.544, 6.708], [5.691, 0.915, 12.438], [5.257, 3.793, 6.72], [1.049, 0.831, 7.858], [6.486, 7.295, 11.771], [5.643, 7.14, 6.066], [7.098, 10.354, 5.79], [4.486, 2.185, 10.511], [4.102, 8.508, 10.194], [0.276, 7.023, 7.394], [9.622, 10.403, 11.209], [5.574, 6.216, 12.6], [0.195, 3.071, 9.017], [8.124, 0.929, 5.129], [9.412, 7.235, 11.121], [0.377, 9.912, 18.263], [0.376, 1.78, 23.44], [0.377, 7.034, 23.439], [5.629, 2.933, 23.862], [7.293, 2.185, 18.164], [5.621, 3.328, 18.666], [9.13, 8.184, 23.863], [9.127, 9.619, 22.335], [0.374, 0.786, 19.723], [9.091, 9.877, 20.178], [2.122, 8.182, 23.865], [7.376, 7.036, 23.444], [7.376, 0.53, 21.854], [3.876, 0.53, 21.852], [2.127, 4.368, 22.342], [5.627, 8.184, 23.871], [9.127, 5.742, 23.812], [3.95, 2.179, 18.173], [9.101, 4.623, 20.158], [1.95, 8.468, 16.264], [5.621, 8.604, 18.646], [2.208, 8.642, 18.356], [7.384, 0.769, 19.721], [7.27, 7.419, 18.154], [7.38, 3.256, 22.047], [3.877, 5.781, 21.857], [0.38, 5.773, 21.859], [9.085, 1.882, 19.936], [0.378, 3.247, 22.05], [3.876, 7.032, 23.443], [5.624, 0.492, 23.809], [2.126, 9.617, 22.334], [3.944, 9.894, 18.187], [0.376, 8.497, 22.04], [2.129, 5.74, 23.813], [5.628, 4.373, 22.338], [8.063, 7.087, 12.014], [3.858, 0.751, 19.708], [7.318, 9.901, 18.227], [5.626, 9.621, 22.34], [9.13, 4.371, 22.341], [7.38, 6.03, 19.725], [2.15, 7.16, 19.848], [3.973, 4.662, 18.204], [2.2, 3.315, 18.42], [5.615, 9.859, 20.227], [2.125, 2.929, 23.87], [5.623, 4.614, 20.235], [3.877, 3.255, 22.053], [9.252, 3.547, 16.33], [2.154, 1.866, 19.933], [3.869, 6.025, 19.689], [2.132, 4.624, 20.134], [9.126, 0.49, 23.807], [3.878, 8.504, 22.054], [0.376, 0.523, 21.856], [5.617, 7.145, 20.063], [0.354, 2.213, 18.237], [7.376, 5.782, 21.859], [9.275, 8.522, 16.346], [9.059, 8.654, 18.407], [9.127, 2.932, 23.867], [5.625, 5.742, 23.812], [5.622, 1.88, 20.073], [7.377, 1.786, 23.436], [0.381, 6.054, 19.727], [7.376, 8.504, 22.053], [2.125, 0.487, 23.806], [3.876, 1.782, 23.438], [9.036, 3.339, 18.434], [2.176, 9.858, 20.156], [9.118, 7.156, 19.878], [3.355, 8.67, 13.991], [7.749, 6.145, 15.861], [0.343, 7.591, 16.202], [1.911, 3.547, 16.387], [9.375, 4.135, 13.396], [3.472, 5.45, 15.44], [0.18, 5.984, 15.341], [0.383, 7.38, 18.12], [0.328, 4.741, 18.216], [7.89, 3.536, 9.551], [3.994, 7.406, 18.103], [10.291, 0.75, 15.933], [7.272, 4.684, 18.221], [0.342, 4.454, 16.327]]}, "structure_after_r2SCAN": {"cell_angstrom": [10.5, 10.5, 29.0], "elements": "O O O O O O Si O O O O Si O Si O O O O O O Si Si O O O Si O O Si Si O O Si O O O Si Si O O O Si O Si O Si O O O O O Si Si Si O O Si Si O Si O Si O Si O O O Si O O O Si O Hf Hf O O Hf O Hf Hf O O Hf O O Hf O O O O O Hf Hf Hf O O O O O O Hf O Hf O O O Hf O Hf O Hf Hf Hf O O Hf O O O O O O Hf O O O O O O O O Hf O O O Hf Hf O O Hf Hf O O Rb Rb Ga O Rb Rb O O O Rb O Rb O Ga", "tags": "01110010100100101010101110010100001011001011010001100111001001001101110112221122112222222111111122212222122211122111112121111222112112212122211111111111111111", "positions_angstrom": [[5.513, 0.102, 5.442], [9.663, 0.726, 9.786], [10.467, 6.401, 12.035], [6.252, 7.065, 10.177], [1.048, 9.253, 6.206], [4.401, 6.578, 8.33], [4.312, 3.52, 9.578], [0.268, 1.223, 5.401], [8.202, 0.137, 11.895], [9.171, 1.807, 7.387], [7.974, 6.078, 5.273], [4.488, 1.957, 12.122], [6.774, 4.021, 6.251], [9.333, 6.546, 8.014], [6.188, 8.874, 12.106], [2.059, 8.61, 8.519], [9.774, 8.789, 10.884], [5.366, 3.629, 8.333], [9.299, 6.546, 9.625], [2.837, 3.448, 8.892], [5.111, 7.692, 9.245], [8.251, 4.642, 6.051], [4.595, 4.743, 10.589], [6.908, 4.087, 11.871], [4.609, 3.411, 12.851], [6.03, 10.327, 8.456], [4.247, 4.987, 6.288], [6.44, 0.103, 9.989], [10.263, 1.562, 8.539], [2.498, 8.701, 10.068], [8.074, 7.434, 7.46], [4.642, 2.486, 6.034], [9.298, 1.867, 5.767], [9.106, 3.44, 5.329], [0.335, 0.442, 12.155], [2.879, 0.58, 5.941], [6.61, 10.356, 11.6], [1.556, 6.088, 11.663], [4.71, 0.629, 7.915], [7.489, 8.835, 5.346], [3.12, 1.132, 12.564], [4.408, 0.924, 6.325], [1.86, 7.528, 10.904], [1.828, 0.899, 11.59], [7.22, 0.104, 7.402], [5.446, 4.635, 12.018], [5.75, 8.758, 8.219], [9.016, 5.047, 7.44], [2.831, 7.26, 6.385], [1.592, 2.368, 10.972], [2.166, 10.21, 10.556], [1.318, 0.357, 6.321], [1.547, 7.996, 7.112], [1.503, 3.523, 9.839], [2.525, 5.648, 12.778], [1.328, 4.991, 10.405], [7.268, 7.373, 6.026], [4.265, 6.544, 6.708], [5.744, 0.952, 12.415], [5.257, 3.793, 6.72], [1.049, 0.831, 7.858], [6.471, 7.287, 11.78], [5.643, 7.14, 6.066], [7.098, 10.354, 5.79], [4.496, 2.18, 10.495], [4.104, 8.54, 10.168], [0.276, 7.023, 7.394], [9.641, 10.36, 11.179], [5.551, 6.211, 12.574], [0.183, 3.065, 8.998], [8.124, 0.929, 5.129], [9.426, 7.202, 11.135], [-0.485, 8.074, 18.013], [-0.444, -0.082, 23.162], [-0.443, 5.173, 23.16], [4.809, 1.071, 23.583], [6.5, 0.328, 17.842], [4.817, 1.492, 18.367], [8.31, 6.322, 23.585], [8.307, 7.758, 22.056], [-0.447, -1.04, 19.447], [8.245, 8.03, 19.897], [1.302, 6.32, 23.586], [6.556, 5.174, 23.165], [6.556, -1.332, 21.575], [3.056, -1.332, 21.573], [1.307, 2.507, 22.063], [4.807, 6.322, 23.592], [8.307, 3.88, 23.534], [3.154, 0.288, 17.797], [8.294, 2.771, 19.852], [1.135, 6.807, 16.096], [4.798, 6.731, 18.398], [1.359, 6.797, 18.168], [6.571, -1.084, 19.441], [6.441, 5.556, 17.888], [6.56, 1.395, 21.769], [3.057, 3.92, 21.578], [-0.44, 3.911, 21.58], [8.267, 0.047, 19.638], [-0.442, 1.385, 21.771], [3.056, 5.171, 23.164], [4.804, -1.37, 23.53], [1.306, 7.756, 22.055], [3.129, 8.055, 17.914], [-0.444, 6.635, 21.762], [1.309, 3.878, 23.535], [4.808, 2.511, 22.059], [8.056, 7.096, 11.976], [3.054, -1.088, 19.445], [6.492, 8.048, 17.935], [4.806, 7.759, 22.061], [8.31, 2.509, 22.062], [6.558, 4.167, 19.461], [1.32, 5.309, 19.636], [3.161, 2.798, 17.936], [1.404, 1.481, 18.113], [4.8, 8.015, 19.94], [1.305, 1.067, 23.591], [4.81, 2.758, 19.943], [3.057, 1.394, 21.774], [8.471, 1.839, 16.031], [1.356, 0.037, 19.604], [3.042, 4.16, 19.442], [1.326, 2.768, 19.845], [8.306, -1.372, 23.529], [3.058, 6.642, 21.776], [-0.444, -1.339, 21.577], [4.799, 5.29, 19.802], [-0.465, 0.362, 17.912], [6.556, 3.921, 21.581], [8.444, 6.647, 16.085], [8.227, 6.786, 18.169], [8.307, 1.07, 23.588], [4.805, 3.88, 23.533], [4.804, 0.046, 19.761], [6.557, -0.076, 23.158], [-0.428, 4.197, 19.47], [6.556, 6.642, 21.774], [1.305, -1.374, 23.527], [3.056, -0.08, 23.159], [8.233, 1.511, 18.149], [1.356, 8.032, 19.882], [8.298, 5.299, 19.611], [2.663, 9.264, 15.526], [6.895, 4.277, 15.588], [-0.418, 5.86, 15.949], [1.167, 1.725, 16.059], [8.901, 2.813, 13.147], [2.587, 4.34, 15.255], [-0.395, 4.229, 15.089], [-0.422, 5.537, 17.865], [-0.424, 2.894, 17.934], [7.9, 3.631, 9.579], [3.143, 5.558, 17.873], [8.878, -1.093, 15.746], [6.456, 2.828, 17.936], [-0.39, 2.662, 16.061]]}, "run_times": ["melt and quench of 2 cells with the learned potential PET-MAD, 64 runs (158 atoms): 2,617 to 5,335 s each on 4 vCPUs (AMD EPYC, Intel Xeon).", "r²SCAN relaxation, 125 runs (158 atoms): 124 to 1,173 s each on 16 vCPUs (AMD EPYC, Intel Xeon).", "HSE06 single point, 4 runs (158 atoms): 615 to 832 s each on 16 vCPUs (Intel Xeon)."]}